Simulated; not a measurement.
{"formula": "Zn2Sn2AsP3", "space_group": "C2", "property": "point defect", "of": {"defect": "O on P's site", "site": ["P", "2b", 0, 0.7797, 0.5]}, "method": {"name": "HSE06 supercell at one k-point, with the atoms held where r²SCAN left them after a search in PBEsol, and corrected for its size", "program": "VASP 6.6.1, with our DFT code for the band gap and the permittivities, and pydefect 0.10.1 for the correction"}, "notes": ["Only the nearest neighbours are listed, so longer bonds may be left out."], "structure": {"cell": {"a": 12.781, "b": 5.695, "c": 5.71, "beta": 116.55}, "sites": [["Zn", "4c", 0.1293, 0, 0.8695], ["Sn", "4c", 0.1256, 0.512, 0.379], ["As", "2a", 0, 0.229, 0], ["P", "2b", 0, 0.7797, 0.5], ["P", "4c", 0.2501, 0.2582, 0.7693]], "relaxed_in": "r²SCAN", "starting_structure": "a calculated one from the Open Quantum Materials Database"}, "values": {"host_band_gap_eV": 1.39, "stable_charges": [1, -1], "further_charges_may_be_stable": true, "transition_levels": [{"charges": "+1/-1", "above_valence_band_eV": 0.76, "below_conduction_band_eV": 0.63}]}, "ground_state": {"method": "r²SCAN", "program": "our DFT code", "energy_above_hull_meV_per_atom": 3, "magnetic_order": "none"}, "notes_on_the_results": {"notes": ["Charges from +1 to −3 were calculated, in a supercell of 48 atoms whose images lie 10.7 Å apart. There, at one mean-value k-point, away from Γ, VASP relaxed 20 defect structures with PBEsol, and then, with r²SCAN, the best at each charge that the defect held. A relaxation stops, often at its first step in the second functional, once it is predicted to gain under 4 meV more in the first or 8 meV in the second, and that gain is counted. One that runs out of steps may have up to 50 meV left. The size correction (after Kumagai and Oba) uses a static permittivity of 13.2 to 13.7 by axis. Of two sites it is on the one that is lowest at a charge of +1, by 0.11 eV in PBEsol. Its other charges were started only there, and on another site its levels may differ.", "VASP then ran HSE06 on four of the defect's structures and on the perfect cell, with the atoms held. Those are the states that were stable in r²SCAN or might become so, and the hybrid hasn't tested any other charge. The valence-band top is the perfect cell's highest level, moved by r²SCAN's step from its k-point to the true top, and the gap of 1.4 eV is HSE06's by our DFT code. These values leave out spin–orbit coupling, which narrows the ground state's gap by 0.04 eV.", "As the Fermi level rises through the gap, the defect's charge goes from +1 to −1. (+1/−1) lies 0.76 eV above the valence-band top and 0.63 eV below the conduction-band bottom. It takes more than one electron at once, but there the charge 0 lies 0.06 eV higher, so near that a negative U isn't shown.", "Counting from the valence-band top, the study from r²SCAN's energies, in the same gap, has (+1/−1) at 0.72 eV.", "At a charge of +1, it has 2 Sn at 2.20 Å and 2 Zn at 2.32 Å, where P had 2 Zn at 2.37 Å and 2 Sn at 2.52 Å. At a charge of −1, it has 2 Zn at 2.03 to 2.09 Å and 1 Sn at 2.03 Å, where P had 2 Zn at 2.37 Å and 2 Sn at 2.52 Å (of which 1 Sn is now 2.95 Å away), and lies 0.8 Å off the site.", "The remaining notes are on the crystal's structure and ground state.", "At its size, the gap in r²SCAN is typically 20 to 40% too narrow, by our tests, and can be under half the real one."], "on_the_method": {"known_error": "Twenty donors' levels were 0.13 eV from measured ones on average, but the eight deeper than 0.1 eV were 0.3 off and the worst 1.2."}}, "run_times": {"this_property": ["Our DFT code, r²SCAN single point (8 atoms, 48 k-points): 13 s on 4 vCPUs (Intel Xeon Platinum 8488C).", "Our DFT code, HSE06 single point with band energies (8 atoms, 75 k-points, bands at 3 k-points): 86 s on 16 vCPUs (Intel Xeon).", "Our DFT code, r²SCAN single point with band energies (8 atoms, 5×5×5 k-mesh, bands at 4 k-points): 14 s on 4 vCPUs (Intel Xeon).", "Our DFT code, r²SCAN DFPT Γ-point phonons, permittivity and Born charges with their ground state (8 atoms, 128 k-points, 9×9×9 k-mesh for the density and further k-points of its own for the field's response): 2.2 min on 16 vCPUs (AMD EPYC).", "pydefect, finite-size charge corrections, 24 runs: 1 to 3 s each on 4 vCPUs, summing to 52 s.", "Its runs, timed or not, include those on the perfect crystal, and the semilocal search for the defect's structures."]}}